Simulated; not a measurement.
{"formula": "AlSb", "space_group": "P6_3mc", "property": "Pockels effect", "method": {"name": "r²SCAN perturbation theory for χ⁽²⁾, the Raman tensors and the Born charges, and r²SCAN+rVV10 finite displacements for the vibrations at Γ, in a clamped cell at 0 K and at low optical frequency", "program": "The DFT code, with our own scripts for combining those by Veithen, Gonze and Ghosez's formula", "known_error": "In our tests on three crystals whose gaps in r²SCAN are under 1.5 eV, CdSe's r was 0.9 times the measured one, GaAs's 1.4 times, and CuCl's had the wrong sign."}, "notes": ["r is in Voigt's notation, with x along a and z along c. Symmetry gives the entries that aren't listed, and all change sign in the inverted crystal.", "Each largest value is over all polarisations of the light and directions of the field. The field's sense, which isn't given, is the one that makes r positive, and its parts' signs follow that.", "A field E changes the refractive index n by −n³rE/2.", "The values leave out spin–orbit coupling.", "The remaining notes are on the crystal's structure and ground state.", "The gap in r²SCAN+rVV10 is typically 20 to 30% too narrow, by our tests.", "With spin–orbit coupling a gap in r²SCAN+rVV10 is usually too narrow, so it needn't be nearer the real one than the gap without."], "values": {"largest_r_pm_per_V": 2.01, "largest_n3r_pm_per_V": 66.3, "largest_n3r_over_the_permittivity_along_the_field_pm_per_V": 5.66, "of_the_largest_r": {"light_polarised": "along c", "field": "along c", "electrons_part_pm_per_V": 2.74, "ions_part_pm_per_V": -0.73, "clamped_permittivity_along_the_field": 11.7, "vibrations_that_give_most": [{"frequency_cm-1": 316, "part_pm_per_V": -0.73, "kinetic_energy": "82% on Al and 18% on Sb"}]}, "r_pm_per_V": {"r33": -2.01, "r13": 0.75, "r51": 0.72}, "electrons_parts_pm_per_V": {"r33": -2.74, "r13": 0.93, "r51": 0.89}, "ions_parts_pm_per_V": {"r33": 0.73, "r13": -0.17, "r51": -0.17}, "refractive_indices_for_light_polarised": {"across c": 3.139, "along c": 3.208}}, "measured": ["Measured on AlSb (cubic, F-43m): refractive index 3.2 (at 5000 nm).", "Measured on AlSb (F-43m): refractive index 3.4 (approximate).", "Measured on AlSb (F-43m): refractive index 3.18.", "Measured on AlSb (zincblende, F-43m): refractive index 3.4 (300 K).", "Measured on AlSb (F-43m): refractive index 3.3 (at 2000 nm, at 2 µm wavelength)."], "structure": {"cell": {"a": 4.339, "c": 7.156}, "sites": [["Al", "2b", "1/3", "2/3", 0], ["Sb", "2b", "1/3", "2/3", 0.3736]], "relaxed_in": "r²SCAN+rVV10", "starting_structure": "a calculated one from the Materials Project"}, "ground_state": {"method": "r²SCAN+rVV10", "program": "dft", "energy_above_hull_meV_per_atom": 7, "magnetic_order": "none"}, "notes_on_the_results": {"notes": ["The electrons' response keeps r²SCAN's own gap, which is about 1.4 eV on its k-mesh, though a mesh can miss the band edges. The cell is clamped, as above its acoustic resonances, so the part that a piezoelectric strain adds is left out.", "The product n³r is largest for about the same light and field as r.", "The ratio of n³r to the clamped permittivity along the field is largest for about the same light and field as r.", "The remaining notes are on the crystal's structure and ground state.", "The crystal lies 7 meV per atom above another structure of this formula, a measured one (COD 9008832) in space group F-43m."]}, "run_times": {"this_property": ["r²SCAN DFPT Raman tensors and χ⁽²⁾ with their ground state (4 atoms, 144 k-points, 1,764-point k-mesh for the density and further k-points of its own for the field's response): 1.9 min on 16 vCPUs (AMD EPYC).", "r²SCAN+rVV10 finite-difference Γ-point phonons with their ground state (4 atoms, 245 k-points): 13 s on 16 vCPUs (AMD EPYC).", "r²SCAN DFPT permittivity and Born charges with their ground state (4 atoms, 245 k-points, 600-point k-mesh for the density and further k-points of its own for the field's response): 35 s on 4 vCPUs (AMD EPYC).", "Together these used 37 vCPU-minutes."]}}